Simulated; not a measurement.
{"material": "amorphous SiO₂/largely crystalline HfO₂ with an oxide layer of 75% Rb and 25% Ta", "family": "dipole layers between amorphous silica and largely crystalline hafnia", "design": {"dopant": "Ta", "codopant": "Rb", "share": 75}, "added_cations_1e14_per_cm2": {"Rb": 5.44, "Ta": 1.81}, "method": "Learned potentials made this structure. NEP89 quenched the two films, and PET-MAD relaxed them, and then, with every mass set to 25 u, melted the middle of the stack at 5000 K, held it at 3200 K for 4.5 ps, cooled it to 1400 K in 9 ps and then to 100 K, and relaxed it. r²SCAN at 500 eV (PAW, Γ point, dipole correction) then relaxed it for up to 12 steps, towards 0.12 eV/Å. Atoms tagged 0 stayed where the potentials put them, and those tagged 2 moved as one body. The undoped stacks' and crystalline oxides' values were calculated beforehand in the DFT code, with the same PAW files. A threshold shift is the vacuum step of a blank, which is the same stack with a layer of HfO₂, less this stack's.", "check_against_measurements": "This method missed its check: for six elements, differences between mean shifts were 0.32 V off, where 0.25 was allowed and predicting no change gives 0.44. That supports a large change's direction, and not its size. The other quantities are unchecked. No measured shift was compared for Rb.", "limits": "There is no silicon channel, gate metal or fixed charge, and the layer was put at the interface by hand. The potentials have no explicit long-range electrostatics. PET-MAD's energies favour large dipoles more than r²SCAN's do, so it probably exaggerates differences between layers. The slab's free faces can set its gap. The melt's height is fixed by an assumed volume for each oxide, which the added thickness mostly repeats.", "note": "This is one small glass. Its step scatters from glass to glass by 0.6 to 1.2 V, depending on the layer, so only the mean of many is a prediction. A state's shares are as the DFT code divides it among the atoms, and another division would give other shares.", "zero_of_the_shifts": "The blank only adds HfO₂ to HfO₂, which should shift nothing, yet its vacuum step lies 0.26 ± 0.05 V from that of the stack with no layer, for an unknown cause. So the zero of these shifts is unsure by about that much, and those from the blank were mostly more negative than the measured ones.", "threshold_shift_of_all_cells_V": {"mean": -1.514, "standard_error": 0.102, "cells": 122, "mean_from_the_stack_with_no_layer": -1.242}, "r2SCAN": {"vacuum_step_hafnia_less_silica_eV": -1.275, "slab_gap_eV": 3.366, "highest_filled_state_shares": {"Si": 0.05, "O": 0.93, "Hf": 0.0, "Ta": 0.0, "Rb": 0.02}, "lowest_empty_state_shares": {"Si": 0.0, "O": 0.4, "Hf": 0.59, "Ta": 0.01, "Rb": 0.0}, "threshold_shift_V": -0.657, "largest_force_left_eV_per_angstrom": 0.048, "dopants": {"Rb": {"effective_coordination_number": 5.21, "oxygen_bond_angstrom": 2.884, "share_of_its_oxygens_on_Si": 0.83, "share_of_its_oxygens_on_Hf": 0.17}, "Ta": {"effective_coordination_number": 5.02, "oxygen_bond_angstrom": 1.933, "share_of_its_oxygens_on_Si": 0.27, "share_of_its_oxygens_on_Hf": 0.73}}, "Si_O_Si_bridges": 44, "oxygens_on_one_Si": 9, "O_O_bonds": 0}, "structure_from_the_learned_potentials": {"cell_angstrom": [10.5, 10.5, 30.0], "elements": "Si O O O O Si Si O O O Si O Si O O Si Si O Si Si O O O O O O O Si O O Si O O O O O O O Si O Si Si O O Si O Si O O O O Si O O O O Si O O O Si O O Si O O Si O O Si Si Si O Hf Hf O O O O O O O O Hf O Hf O O O O O Hf O Hf O Hf O O O O O Hf Hf O O Hf Hf O O O O O Hf Hf O O O O Hf Hf O O O O Hf Hf O O O O Hf Hf O O Hf Hf O Hf Hf O O O Hf O Ta Rb O Rb Rb O O Ta O O Rb O Rb O Rb O", "tags": "0000010110110111001010101011001011000011011001010110110111100001101001002212221211111122212121211221211122121112221111221221121112222221122122111111111111111111", "positions_angstrom": [[2.89, 8.423, 6.038], [7.888, 6.806, 6.386], [8.286, 2.009, 7.364], [9.665, 8.575, 5.89], [4.387, 8.602, 5.462], [6.832, 1.198, 16.915], [6.776, 9.222, 8.919], [4.13, 3.377, 10.077], [10.289, 4.757, 12.667], [8.072, 8.752, 8.055], [9.102, 1.328, 12.988], [0.142, 6.028, 10.639], [1.938, 3.24, 7.105], [7.302, 10.43, 9.871], [8.933, 7.495, 12.785], [9.361, 5.234, 10.105], [1.843, 8.073, 8.579], [3.144, 2.26, 6.625], [7.901, 6.391, 12.434], [1.388, 6.0, 6.58], [5.933, 1.838, 10.816], [4.971, 0.527, 5.873], [2.567, 9.554, 12.408], [1.742, 9.541, 5.68], [7.867, 5.192, 13.602], [8.966, 5.626, 8.574], [8.054, 5.556, 11.008], [9.275, 4.388, 13.862], [0.643, 9.047, 8.038], [0.4, 2.81, 6.801], [10.456, 2.233, 10.267], [2.182, 4.626, 6.342], [4.097, 7.588, 11.461], [8.898, 2.804, 13.674], [7.006, 9.18, 5.628], [5.868, 2.868, 6.317], [1.496, 6.551, 8.111], [10.315, 5.756, 6.282], [2.585, 8.155, 11.725], [6.227, 8.06, 9.901], [8.16, 8.385, 6.461], [6.658, 0.444, 11.29], [9.868, 4.672, 15.344], [10.125, 0.452, 6.41], [8.85, 5.644, 6.951], [1.536, 2.393, 10.766], [0.329, 9.528, 6.5], [2.06, 8.321, 10.117], [4.987, 1.571, 8.376], [9.702, 3.62, 9.977], [1.601, 7.079, 12.394], [9.874, 1.693, 7.382], [9.756, 1.456, 11.47], [5.672, 9.726, 11.779], [2.157, 7.042, 5.602], [6.394, 7.085, 12.391], [5.613, 8.082, 11.417], [2.284, 4.914, 11.009], [7.571, 0.824, 12.535], [5.635, 9.435, 7.792], [4.702, 1.822, 6.784], [6.578, 3.609, 8.678], [3.113, 8.473, 7.655], [1.11, 5.559, 12.021], [9.816, 0.292, 13.894], [1.97, 3.516, 8.69], [2.515, 3.603, 10.192], [10.328, 1.296, 8.867], [8.047, 4.34, 6.487], [5.473, 2.678, 9.5], [7.188, 3.207, 7.209], [5.518, 9.542, 6.179], [3.469, 2.147, 22.71], [10.468, 0.676, 24.103], [1.72, 7.812, 18.912], [6.964, 2.146, 22.714], [5.214, 4.634, 24.48], [5.22, 7.075, 24.531], [5.262, 8.858, 20.832], [5.22, 9.883, 24.476], [3.453, 8.955, 18.863], [5.226, 6.059, 20.681], [8.708, 8.803, 20.865], [3.459, 10.359, 20.318], [1.731, 3.931, 20.806], [10.369, 4.715, 20.424], [10.466, 4.674, 22.523], [10.463, 7.398, 22.718], [10.474, 9.925, 22.519], [10.009, 3.862, 18.508], [1.721, 9.88, 24.474], [5.27, 7.517, 19.171], [3.466, 4.675, 22.524], [3.589, 4.77, 20.457], [10.467, 2.149, 22.717], [6.952, 4.961, 20.419], [1.643, 8.599, 20.85], [3.467, 7.395, 22.72], [8.715, 4.634, 24.478], [9.216, 6.786, 17.301], [6.971, 7.394, 22.711], [0.058, 5.371, 17.089], [8.68, 7.442, 19.113], [3.136, 6.348, 19.311], [1.721, 1.822, 24.526], [3.47, 0.676, 24.101], [3.49, 5.533, 17.254], [8.713, 7.078, 24.538], [8.889, 0.784, 20.036], [6.922, 3.521, 19.004], [8.757, 3.452, 20.848], [3.473, 9.92, 22.519], [6.967, 5.928, 24.107], [8.715, 3.264, 23.005], [5.148, 3.455, 20.82], [5.288, 0.898, 20.537], [1.614, 0.682, 20.392], [6.741, 0.92, 18.618], [6.966, 0.678, 24.105], [8.716, 8.514, 23.002], [8.338, 1.892, 16.982], [1.714, 4.63, 24.479], [8.721, 9.887, 24.47], [4.761, 6.982, 17.319], [8.56, 2.439, 18.908], [1.716, 8.511, 23.002], [0.377, 6.268, 19.286], [6.584, 0.112, 15.84], [4.062, 4.013, 18.581], [5.215, 1.827, 24.533], [5.216, 3.266, 23.005], [5.22, 8.512, 23.004], [1.711, 7.072, 24.532], [6.967, 9.924, 22.522], [10.462, 5.926, 24.108], [6.967, 10.126, 20.34], [3.598, 1.279, 18.764], [1.718, 3.264, 23.003], [3.464, 5.926, 24.11], [8.731, 6.012, 20.609], [8.715, 1.827, 24.532], [6.968, 4.672, 22.523], [0.015, 10.075, 20.447], [6.953, 6.317, 18.915], [5.115, 2.28, 18.965], [4.06, 9.987, 14.735], [5.597, 2.301, 17.042], [8.406, 8.671, 15.154], [0.544, 1.224, 16.054], [2.018, 4.866, 13.404], [7.006, 8.759, 18.878], [2.644, 3.928, 14.835], [4.166, 4.814, 15.474], [1.791, 4.163, 16.539], [6.028, 3.027, 14.167], [1.736, 6.691, 17.086], [10.098, 9.146, 11.281], [10.472, 8.931, 18.762], [3.215, 0.31, 10.16], [3.001, 2.205, 14.496]]}, "structure_after_r2SCAN": {"cell_angstrom": [10.5, 10.5, 30.0], "elements": "Si O O O O Si Si O O O Si O Si O O Si Si O Si Si O O O O O O O Si O O Si O O O O O O O Si O Si Si O O Si O Si O O O O Si O O O O Si O O O Si O O Si O O Si O O Si Si Si O Hf Hf O O O O O O O O Hf O Hf O O O O O Hf O Hf O Hf O O O O O Hf Hf O O Hf Hf O O O O O Hf Hf O O O O Hf Hf O O O O Hf Hf O O O O Hf Hf O O Hf Hf O Hf Hf O O O Hf O Ta Rb O Rb Rb O O Ta O O Rb O Rb O Rb O", "tags": "0000010110110111001010101011001011000011011001010110110111100001101001002212221211111122212121211221211122121112221111221221121112222221122122111111111111111111", "positions_angstrom": [[2.89, 8.423, 6.038], [7.888, 6.806, 6.386], [8.286, 2.009, 7.364], [9.665, 8.575, 5.89], [4.387, 8.602, 5.462], [6.836, 1.256, 16.793], [6.776, 9.222, 8.919], [4.128, 3.373, 10.078], [10.267, 4.699, 12.59], [8.072, 8.752, 8.055], [9.105, 1.294, 12.968], [0.123, 6.036, 10.62], [1.938, 3.24, 7.105], [7.296, 10.432, 9.868], [8.952, 7.431, 12.77], [9.35, 5.222, 10.094], [1.843, 8.073, 8.579], [3.144, 2.26, 6.625], [7.887, 6.362, 12.41], [1.388, 6.0, 6.58], [5.931, 1.836, 10.815], [4.971, 0.527, 5.873], [2.561, 9.539, 12.417], [1.742, 9.541, 5.68], [7.844, 5.139, 13.547], [8.966, 5.626, 8.574], [8.028, 5.541, 10.979], [9.264, 4.354, 13.798], [0.643, 9.047, 8.038], [0.4, 2.81, 6.801], [10.449, 2.228, 10.26], [2.182, 4.626, 6.342], [4.088, 7.582, 11.461], [8.909, 2.763, 13.668], [7.006, 9.18, 5.628], [5.868, 2.868, 6.317], [1.496, 6.551, 8.111], [10.315, 5.756, 6.282], [2.573, 8.145, 11.726], [6.225, 8.06, 9.9], [8.16, 8.385, 6.461], [6.652, 0.44, 11.284], [9.873, 4.694, 15.256], [10.125, 0.452, 6.41], [8.85, 5.644, 6.951], [1.525, 2.4, 10.767], [0.329, 9.528, 6.5], [2.059, 8.326, 10.117], [4.987, 1.571, 8.376], [9.692, 3.611, 9.961], [1.582, 7.071, 12.386], [9.874, 1.693, 7.382], [9.746, 1.437, 11.451], [5.665, 9.721, 11.773], [2.157, 7.042, 5.602], [6.395, 7.084, 12.381], [5.602, 8.078, 11.409], [2.273, 4.926, 10.98], [7.569, 0.805, 12.527], [5.635, 9.435, 7.792], [4.702, 1.822, 6.784], [6.578, 3.609, 8.678], [3.113, 8.473, 7.655], [1.088, 5.554, 11.993], [9.832, 0.245, 13.849], [1.97, 3.516, 8.69], [2.51, 3.603, 10.187], [10.328, 1.296, 8.867], [8.047, 4.34, 6.487], [5.472, 2.681, 9.495], [7.188, 3.207, 7.209], [5.518, 9.542, 6.179], [3.464, 2.244, 22.561], [10.464, 0.773, 23.954], [1.715, 7.898, 18.758], [6.96, 2.243, 22.566], [5.209, 4.731, 24.331], [5.215, 7.172, 24.382], [5.253, 8.95, 20.678], [5.216, 9.98, 24.327], [3.448, 9.031, 18.71], [5.217, 6.141, 20.517], [8.714, 8.885, 20.717], [3.459, 10.438, 20.168], [1.723, 4.017, 20.666], [10.366, 4.797, 20.28], [10.461, 4.771, 22.374], [10.458, 7.495, 22.569], [10.469, 10.022, 22.37], [9.997, 3.947, 18.372], [1.717, 9.977, 24.325], [5.284, 7.602, 19.021], [3.461, 4.772, 22.375], [3.58, 4.849, 20.306], [10.462, 2.246, 22.568], [6.945, 5.039, 20.27], [1.638, 8.68, 20.699], [3.462, 7.492, 22.571], [8.71, 4.731, 24.33], [9.213, 6.854, 17.17], [6.966, 7.49, 22.563], [0.06, 5.451, 16.966], [8.687, 7.515, 18.978], [3.1, 6.414, 19.167], [1.716, 1.919, 24.377], [3.465, 0.773, 23.952], [3.489, 5.612, 17.121], [8.708, 7.175, 24.389], [8.894, 0.867, 19.903], [6.921, 3.589, 18.87], [8.753, 3.536, 20.706], [3.468, 10.017, 22.37], [6.962, 6.025, 23.958], [8.71, 3.361, 22.856], [5.143, 3.539, 20.679], [5.294, 0.99, 20.404], [1.616, 0.767, 20.258], [6.738, 0.992, 18.491], [6.961, 0.775, 23.957], [8.712, 8.611, 22.854], [8.336, 1.958, 16.857], [1.71, 4.727, 24.33], [8.716, 9.984, 24.322], [4.764, 7.049, 17.179], [8.56, 2.524, 18.771], [1.712, 8.608, 22.854], [0.367, 6.363, 19.156], [6.582, 0.163, 15.725], [4.071, 4.091, 18.442], [5.21, 1.924, 24.384], [5.211, 3.363, 22.856], [5.215, 8.609, 22.855], [1.706, 7.17, 24.383], [6.963, 10.021, 22.373], [10.457, 6.023, 23.959], [6.976, 10.208, 20.197], [3.595, 1.343, 18.619], [1.713, 3.361, 22.854], [3.459, 6.023, 23.961], [8.725, 6.089, 20.47], [8.71, 1.924, 24.383], [6.963, 4.768, 22.375], [0.02, 10.159, 20.297], [6.96, 6.394, 18.772], [5.113, 2.348, 18.831], [4.042, 9.992, 14.736], [5.6, 2.358, 16.914], [8.358, 8.675, 15.07], [0.533, 1.165, 16.003], [1.973, 4.854, 13.372], [7.014, 8.842, 18.737], [2.616, 3.908, 14.787], [4.14, 4.83, 15.36], [1.787, 4.202, 16.488], [6.0, 3.037, 14.073], [1.734, 6.772, 16.942], [10.054, 9.1, 11.213], [10.479, 9.026, 18.603], [3.22, 0.328, 10.225], [2.993, 2.186, 14.458]]}, "run_times": ["melt and quench of 2 cells with the learned potential PET-MAD, 64 runs (160 atoms): 2,483 to 6,581 s each on 4 vCPUs (AMD EPYC, Intel Xeon).", "r²SCAN relaxation, 122 runs (160 atoms): 119 to 1,539 s each on 16 vCPUs (AMD EPYC, Intel Xeon).", "HSE06 single point, 3 runs (160 atoms): 380 to 467 s each on 16 vCPUs (AMD EPYC)."]}